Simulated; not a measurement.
{"formula": "CoAsS", "space_group": "P2_13", "property": "Seebeck coefficient against doping and temperature", "of": {"carriers": "electrons"}, "method": {"name": "Boltzmann equation at a constant relaxation time, on HSE06's bands with spin–orbit coupling, as our own script fitted them to its levels and r²SCAN's", "program": "The DFT code and BoltzTraP2 26.3.1", "known_error": "In our only tests with gaps over 1 eV in r²SCAN, on three oxides and TiCoSb, whose gaps reach 2.2 eV, it fell short of all 14 measured coefficients, typically by a third."}, "notes": ["BoltzTraP2 interpolated the bands from 295 k-points that symmetry leaves distinct, and misses further points near the edges by about 4 meV.", "Each mass is that of one parabolic band with as many electrons and the same conductivity or Seebeck coefficient.", "While one sign of carrier conducts, the coefficient depends on how the relaxation time changes with energy, and not on its length. The second set of values has scattering in proportion to the density of states, which in doped crystals missed measurements by more, nearly always falling short, and sometimes had the wrong sign.", "Doping only moves the Fermi level in the static crystal's bands, which is crude at 10²¹ per cm³. Phonon drag and polarons are left out, and whether the crystal can be so doped or so heated isn't calculated.", "The remaining notes are on the crystal's structure and ground state.", "A real form can lie above another if it is made at high pressure or temperature. DFT can also misrank two forms, as r²SCAN puts rutile above anatase, and hcp Co above bcc.", "The gap in r²SCAN is typically 20 to 30% too narrow, by our tests."], "caution": "Some of these results are doubtful; see the notes after them.", "values": {"net_doping_per_cm3": [1e+18, 1e+19, 1e+20, 1e+21], "seebeck_coefficient_microvolt_per_K": {"300 K": [-675, -477, -280, -106], "600 K": [-762, -564, -367, -181], "900 K": [-814, -616, -418, -226]}, "seebeck_coefficient_with_scattering_by_density_of_states_microvolt_per_K": {"300 K": [-642, -444, -247, -72], "600 K": [-716, -518, -321, -138], "900 K": [-763, -567, -369, -180]}, "conductivity_over_relaxation_time_1e18_per_ohm_m_s": {"300 K": [0.013, 0.14, 1.4, 14], "600 K": [0.014, 0.14, 1.4, 14], "900 K": [0.014, 0.14, 1.4, 15]}, "undoped_seebeck_coefficient_microvolt_per_K": {"900 K": 656}, "undoped_seebeck_coefficient_with_scattering_by_density_of_states_microvolt_per_K": {"900 K": 851}, "undoped_conductivity_over_relaxation_time_1e18_per_ohm_m_s": {"900 K": 0.00068}, "undoped_carriers_of_each_sign_per_cm3": {"900 K": 9600000000000000.0}, "fermi_level_above_the_conduction_band_bottom_eV": {"300 K": [-0.14, -0.08, -0.02, 0.08], "600 K": [-0.33, -0.21, -0.09, 0.06], "900 K": [-0.54, -0.36, -0.18, 0.02]}, "conductivity_mass_in_electron_masses": {"300 K": [2.1, 2.1, 2.1, 2.0], "600 K": [2.0, 2.0, 2.0, 1.9], "900 K": [2.0, 2.0, 1.9, 1.9]}, "seebeck_mass_in_electron_masses": {"300 K": [4.1, 4.1, 4.0, 3.9], "600 K": [4.0, 4.0, 4.0, 4.1], "900 K": [4.0, 4.0, 4.0, 4.0]}, "highest_power_factor_over_relaxation_time_1e10_W_per_m_K2_s": {"300 K": 16, "600 K": 47, "900 K": 75}, "doping_at_that_power_factor_per_cm3": {"300 K": 7e+20, "600 K": 1e+21, "900 K": 1e+21}, "seebeck_coefficient_at_that_power_factor_microvolt_per_K": {"300 K": -129, "600 K": -181, "900 K": -226}, "gap_of_these_bands_eV": 1.72}, "structure": {"cell": {"a": 5.561}, "sites": [["Co", "4a", 0.0065, 0.0065, 0.0065], ["As", "4a", 0.3798, 0.3798, 0.3798], ["S", "4a", 0.6176, 0.6176, 0.6176]], "relaxed_in": "r²SCAN", "starting_structure": "a calculated one from the Materials Project"}, "ground_state": {"method": "r²SCAN", "program": "dft", "energy_above_hull_meV_per_atom": 12, "magnetic_order": "none"}, "notes_on_the_results": {"notes": ["The bands are r²SCAN's, corrected by a fit to HSE06's own levels at 46 k-points. Near the edges the fit misses a point that is left out of it by about 18 meV, on average.", "The bands have a gap of 1.72 eV, against a gap of 1.11 eV in r²SCAN with spin–orbit coupling.", "Within 0.3 eV of their bottom, the conduction bands have minima at a point near k = (0.11, 0, 0) (one valley, in one spin–orbit branch), at Γ (one valley, shared by 3 bands of one spin, 0.01 eV higher), at Γ (one valley, 0.06 eV higher), at a point near k = (0.47, 0.47, 0.46) (one valley, 0.25 eV higher) and further off at other points. Here k is in the reciprocal axes of the conventional cell. Valleys with a barrier of under 15 meV between them count as one. Where the coupling parts the spins, a valley that is named for a point may lie beside it.", "The undoped values hang on the gap, and the coefficient above all on the assumption that electrons and holes have the same relaxation time. At 900 K they hold only for a perfect crystal, since a real one's defects can outnumber so few carriers. At 900 K the coefficient can be tens of μV/K off, since the sums count no state over 18 kT from the Fermi level. At 300 and 600 K the gap is too wide for the sums to give them.", "The highest power factor is sought among the dopings of 10¹⁷ to 10²¹ per cm³ that give the coefficient the carriers' own sign, and leave the Fermi level within 0.5 eV of the gap. At 600 and 900 K it is still rising at one of those limits.", "The remaining notes are on the crystal's structure and ground state.", "The crystal lies 12 meV per atom above another structure of this formula, one from the Materials Project in space group Pmn2_1."]}, "run_times": {"this_property": ["r²SCAN+SOC single point with band energies, 6 runs (12 atoms, 54 k-points): from 15 s (bands at 22 k-points) to 38 s (bands at 87 k-points) on 16 vCPUs (AMD EPYC), summing to 2.5 min.", "r²SCAN+SOC single point with band energies, 2 runs (12 atoms, 54 k-points): 20 s (bands at 4 k-points) and 20 s (bands at 7 k-points) on 4 vCPUs (AMD EPYC).", "Gaussian-process model of a hybrid's correction to the bands, 4 runs: 2 to 4 s each on 4 vCPUs (AMD EPYC), summing to 12 s.", "HSE06+SOC single point with band energies, 4 runs (12 atoms, 3×3×3 k-mesh, light settings): from 99 s (bands at 9 k-points) to 2.9 min (bands at 12 k-points) on 16 vCPUs (AMD EPYC), summing to 8.5 min.", "BoltzTraP2, band interpolation and Boltzmann transport (12 atoms, 20 bands, 295 irreducible k-points): 10 s on 4 vCPUs (AMD EPYC).", "BoltzTraP2, band interpolation and search for valleys (12 atoms, 20 bands, 295 irreducible k-points): 5 s on 4 vCPUs (AMD EPYC).", "Together these used 3.0 vCPU-hours."]}}